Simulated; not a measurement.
{"formula": "Hf2NiP", "space_group": "P2_1/m", "property": "electric field gradients and quadrupole couplings", "method": {"name": "r²SCAN", "program": "our DFT code", "known_error": "In our tests on 74 crystals, 83 quadrupole couplings of various elements lay typically 10% from the measured ones, and within 25% four times in five, though small ones can be far off."}, "notes": ["The gradients are for atoms at rest. Vzz is the tensor's principal value of largest size. A coupling is the size of eQVzz/h, for the isotope's tabulated quadrupole moment Q (Stone, IAEA, INDC(NDS)-0833, 2021). A site's number counts its element's sites in the structure's order.", "Spin–orbit coupling is left out, which can move the gradients at and beside Hf. In our tests it moved some heavy elements' by next to nothing, and Bi's in Bi₂Se₃ by over half.", "The gradient at Ni is less sure than the known error says. In our repeats of gradients over 0.3 × 10²¹ V/m² that passed our other checks, our DFT code's and VASP's sizes differed by over a quarter at 17 of 48 sites of Ni and 12 of 44 of Ir, against 4% of all others."], "caution": "Some of these results are doubtful; see the notes after them.", "values": {"sites": {"Hf1": {"Vzz_1e21_V_per_m2": -5.95, "asymmetry": 0.67, "Vzz_axis": "along b", "isotope": "177Hf", "quadrupole_coupling_size_MHz": 485, "highest_NQR_line_MHz": 99.0}, "Hf2": {"Vzz_1e21_V_per_m2": -7.98, "asymmetry": 0.64, "Vzz_axis": "towards a neighbouring Ni", "isotope": "177Hf", "quadrupole_coupling_size_MHz": 650, "highest_NQR_line_MHz": 133}, "Ni": {"Vzz_1e21_V_per_m2": -3.57, "asymmetry": 0.31, "isotope": "61Ni", "quadrupole_coupling_size_MHz": 14.0, "highest_NQR_line_MHz": 7.11}, "P": {"Vzz_1e21_V_per_m2": 1.02, "asymmetry": 0.24}}}, "structure": {"cell": {"a": 5.158, "b": 3.573, "c": 7.406, "beta": 109.46}, "sites": [["Hf", "2e", 0.2147, 0.25, 0.4248], ["Hf", "2e", 0.7217, 0.25, 0.929], ["Ni", "2e", 0.1448, 0.25, 0.7914], ["P", "2e", 0.6408, 0.25, 0.2897]], "relaxed_in": "r²SCAN", "starting_structure": "a calculated one from the Materials Project"}, "ground_state": {"method": "r²SCAN", "program": "our DFT code", "energy_above_hull_meV_per_atom": 0, "magnetic_order": "none"}, "notes_on_the_results": {"notes": ["At Ni and P, a coarser mesh of k-points may change the gradient by up to a quarter, or by 0.04 × 10²¹ V/m² where it is small."]}, "run_times": {"this_property": ["Our DFT code, r²SCAN single point with electric field gradients, 2 runs (8 atoms): 24 s (1,404 k-points) and 46 s (3,240 k-points) on 16 vCPUs (AMD EPYC)."]}}